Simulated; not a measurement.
{"formula": "Li2O", "space_group": "Fm-3m", "property": "the elastic constants, and the bulk, shear and Young's moduli", "method": {"name": "small strains, starting from the crystal as relaxed in SCAN", "program": "VASP 6.6.1", "run_in": "SCAN", "as_run": ["VASP strained the relaxed crystal, in SCAN."], "in_general": "The cell is strained slightly along each independent direction, its atoms are relaxed, and the elastic constants are read from the stresses, in the ground state's own method and magnetic order. The moduli are Hill's means for a dense polycrystal at 0 K. They say how a perfect crystal gives at first, and nothing of when it yields or breaks. Our DFT code, VASP or ABINIT gives the forces and stresses, and our own scripts fit the constants to them. Outside our DFT code they also relax the atoms, and they correct VASP's stress for its cutoff."}, "notes": ["VASP strained the relaxed crystal, in SCAN."], "values": {"bulk_modulus_in_GPa": 88, "shear_modulus_in_GPa": 77, "Young's_modulus_in_GPa": 179}, "structure": {"cell": {"a": 4.568}, "sites": [["Li", "8c", 0.25, 0.25, 0.25], ["O", "4a", 0, 0, 0]], "relaxed_in": "SCAN", "starting_structure": "a measured one from the Crystallography Open Database"}, "notes_on_the_results": {"notes": ["Elastic constants in GPa (atoms relaxed under strains of about 1%): C₁₁ = 225, C₁₂ = 20.0, C₄₄ = 63.3.", "A polycrystal, by Hill's mean: bulk modulus 88.4 GPa, shear modulus 76.9 GPa, Young's modulus 179 GPa, Poisson's ratio 0.16."]}, "run_times": {"this_calculation": ["The learned potential PET-OMat, finite-difference Hessian to precondition DFT's relaxation, 2 runs (3 atoms): 11 to 12 s each on 4 vCPUs (AMD EPYC).", "VASP, SCAN relaxation in a fixed cell for the elastic constants, 2 runs (3 atoms, 9×9×9 k-mesh): 78 s (4 steps) and 1.8 min (6 steps) on 4 vCPUs (AMD EPYC).", "Together these used 14 vCPU-minutes."]}}